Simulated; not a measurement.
{"subject": "A step of wet etching: the Y–O bond of YF₂(H₂O)–OY(OH)₂(H₂O), attacked in water by F⁻, with 3 further water molecules", "context": "The cluster is a free molecule that stands for one site of Y₂O₃, with no lattice to hold it. A metal starts with at most four neighbours here, fewer than it has in many solids, and so may react far more easily than its film. Its levels include its uptake of water, which is taken to be fast, so they aren't like for like with a nonmetal's. It can take up only the case's own few waters, which it shares with any second metal, so it may still have too few. The etchant is met in ammonium fluoride and buffered HF. Clusters and etchants are crossed systematically, so this needn't be a workable etch, and one step's rate isn't a film's etch rate.", "cluster_smiles": "[OH][Y]([OH])(<-[OH2])[O:2][Y:1](<-[OH2])([F])[F]", "etchant_smiles": "[F-:3]", "numbered_atoms": "1 is the centre, 2 leaves it, and 3 or an atom like it attacks. Protons on N, O, S and halogens are free to move, so the names are of the starting forms.", "total_charge": -1, "method": {"search": "A learned potential (OrbMol-v2), with a correction for the solvent that we fitted to DFT, searched at random for the complexes, intermediates and saddles, with protons passing directly or by way of the other molecules. It kept only paths on which the named etchant breaks the named bond, though a water may bind the centre too, and which leave the cluster's other bonds whole. So an attack by another of the molecules, on another bond or on a capping group may be faster. It also left out structures with a further bridge to a metal, which can be much lower. Most of that search ran on a quicker network that we taught to copy the potential, which then refined the lowest. A second search tried more of the waters on each metal, and other ways of sharing them and their protons, at the minima and saddles of the likelier paths, and a third did so again at those that then seemed to decide the barrier. DFT converged those that seemed clearly lower, and ωB97M-V chose among them. B3LYP-D4 binds each of a metal's ligands about 10 kJ/mol more weakly than ωB97M-V. That, and its liking for H₃O⁺, were then allowed for in choosing those forms, the paths and the side wells. All structures are closed shells, so no path by way of radicals, or of the solid's own electrons and holes, was searched.", "structures_and_vibrations": "B3LYP-D4 in PySCF, in a C-PCM continuum of water with SMD's radii (but at least 2 Å for metals), then converged the lowest candidates, followed each saddle downhill to both its ends by relaxations in short steps, and gave the vibrations, by differences of its forces. Its basis is def2-SVP on H to F, and def2-TZVP on heavier atoms without the main groups' f functions, with diffuse functions on N, chalcogens and halogens. Every structure, vibration and energy here is from DFT or beyond. ", "energies": "Final energies are single points by PySCF, in the def2-TZVPD basis with density fitting, in SMD's continuum of water at 25 °C, with SMD18's radii for Br and I and at least 2 Å for each metal. Elements past Kr have def2's scalar-relativistic core potentials, and there is no other relativity, no spin–orbit coupling and no counterpoise correction. The second continuum is C-PCM, with 1.2 times the van der Waals radii (1.32 Å for H, and at least 2.4 Å for metals) and no surface tensions. The values in a vacuum are on the same structures. There most ions with two or more negative charges don't bind their last electrons, which only the basis holds in. CCSD(T) is a composite estimate of its basis limit in a vacuum, with ωB97M-V's solvation energy added: Hartree–Fock in quadruple zeta, MP2's correlation extrapolated from triple and quadruple zeta (both by PySCF), and Psi4's DLPNO-CCSD(T) less its local MP2 in triple zeta, with its normal cut-offs, but for a tight one on pairs and looser ones on triples. The bases are jun-cc-pV(n+d)Z for H, B to F and Al to Cl, cc-pwCVnZ for the d block, and aug-cc-pwCVnZ less its highest diffuse shell for the heavier p block, with core potentials from Cu on. The d block's outer cores and the heavier p block's d shells are correlated, and other cores are frozen. On 14 small reactions of ours, the local approximation was 0.014 eV (0.6% of their mean size) from canonical CCSD(T) on average, and at most 0.04 eV (3%), and bound every complex a little too weakly.", "charges_and_bond_orders": "Charges, Wiberg's bond orders (both in intrinsic atomic orbitals) and frontier levels are ωB97M-V's in SMD. Atoms are numbered by their lines in that point's own structure, and angles are in degrees.", "free_energies": "A free energy adds to each method's energy the zero-point and thermal terms of a rigid rotor and harmonic oscillator, with Grimme's free-rotor entropy for soft modes, at 1 mol/L. Each state is the lowest arrangement that was found for it, with no symmetry number or entropy of conformers, so values are for one bond. Changes of conformer and of hydrogen bonds, the moves of protons away from an intermediate's centre or within the reactants' and products' complexes, and a metal's uptake of water are all taken to be fast.", "barriers_and_rates": "The barrier is the largest rise in free energy along the path, from the separate reactants, their complex, or any intermediate that is reached before that rise's top. B3LYP-D4, with estimated thermal terms, judges which minima off the path are so reached. But where such a minimum seemed deep enough to raise the barrier, and its way in lay within about 30 kJ/mol of that top, ωB97M-V at 25 °C settles it for all methods. Every method's barrier is along the path that is lowest by ωB97M-V, which needn't be its own lowest. Rates are Eyring's, with no tunnelling or recrossing. The continuum is that of pure water at 25 °C at every temperature, which is a rough stand-in for a hot or concentrated bath, and its own entropy is counted in the energy. Bringing molecules together costs a gas's entropy here, so a barrier from the separate reactants probably grows too fast with temperature, by roughly 15 kJ/mol in 100 K, and these rates give no reliable activation energy."}, "known_errors": "These calculations missed their check against measurements, in every method. On 31 measured rates of molecules in water, ωB97M-V's barriers are 13 kJ/mol (17%) off on average, which is over a hundredfold in rate. It orders 49 of 53 clearly different pairs of molecules' rates rightly, but its differences are about as far off as the measured ones are large. Against 19 etch rates of Si, Ge and their compounds, each taken as one site's barrier, it's 27 kJ/mol (30%) off, and orders only 16 of 21 clear pairs rightly, so it doesn't predict selectivities. Its 22 activation energies are 30 kJ/mol (51%) too low on average. No molecule tested an oxidation, fluoride's attack on Si, or any bond of Si or Ge but Si–O, and nothing tested HfO₂, ZrO₂, a low-k film or any III–V compound but AlN. For metals, ωB97M-V's barriers are 15 kJ/mol (29%) too low on average for eight exchanges on dissolved Al and Ga. Against nine etch rates of metals' oxides they are 44 (54%) too low, and order only 8 of 14 clear pairs rightly. In our own tests, three new searches in place of the one, with an earlier and less thorough way of following them up, moved 102 barriers by 4 kJ/mol (6%) on average, 13 of them by over 10, and by at most 26. Converging and vibrating the structures again in a triple-zeta basis on every atom moved 21 smaller cases' barriers by 1.2 kJ/mol (1.4%) on average, and by at most 4. The forces leave out the grid's response. Adding it, on a finer grid, moved 34 structures' free energies by 0.3 kJ/mol on average (0.4% of a typical barrier), and by at most 3.", "separate_reactants": {"about": "The zero of every level is the cluster alone at 1 mol/L, and the etchant together with its waters at 1 mol/L, each in the continuum. The cluster's form has OH(Y) and OH(Y)(Y) in place of the named form's O(Y)(Y) and OH₂(Y), since none was found that is clearly lower by ωB97M-V. Its metal has taken up no more water there, so the other levels include any that it then binds.", "cluster": {"centre": "Y6", "centre's_charge": 1.68, "centre's_neighbours": [{"atoms": "Y6–O5", "group": "OH(Y), which leaves", "length_ang": 2.232, "bond_order": 0.49, "charge": -0.84, "hydrogen_bonds_accepted": 0}, {"atoms": "Y6–O7", "group": "OH", "length_ang": 2.183, "bond_order": 0.58, "charge": -0.89, "hydrogen_bonds_accepted": 1, "angle_from_the_leaving_atom": 100}, {"atoms": "Y6–F8", "group": "F", "length_ang": 2.096, "bond_order": 0.62, "charge": -0.65, "hydrogen_bonds_accepted": 0, "angle_from_the_leaving_atom": 113}, {"atoms": "Y6–F9", "group": "F", "length_ang": 2.098, "bond_order": 0.61, "charge": -0.65, "hydrogen_bonds_accepted": 0, "angle_from_the_leaving_atom": 111}], "highest_filled_eV": -10.547, "lowest_empty_eV": 0.451}, "etchant_with_its_waters": {"molecules": "F⁻ + 3 H₂O", "highest_filled_eV": -11.043, "imaginary_modes_counted_as_real_per_cm": ["44i"]}}, "mechanism": "binding first: the metal takes a new group, beside its waters or in place of one, and the bond breaks afterwards", "lowest_path_found": [{"point": "the reactants' complex", "molecules": "Y₂H₁₂O₈F₂ + F⁻", "free_energy_at_25_C_kJ_per_mol": {"ωB97M-V": -67.4, "PBE0-D3(BJ)": -51.7, "r²SCAN-D4": -70.8, "LC-ωPBE-D3(BJ)": -55.3, "ωB97M-V in C-PCM": -133.5}, "energy_without_thermal_terms_by_ωB97M-V_kJ_per_mol": -154.7, "centre": "Y6", "centre's_charge": 1.43, "centre's_neighbours": [{"atoms": "Y6–O5", "group": "OH(Y), which leaves", "length_ang": 2.323, "bond_order": 0.39, "charge": -0.86, "hydrogen_bonds_accepted": 0}, {"atoms": "Y6–O7", "group": "OH₂", "length_ang": 2.444, "bond_order": 0.28, "charge": -0.75, "hydrogen_bonds_accepted": 0, "angle_from_the_leaving_atom": 80}, {"atoms": "Y6–F8", "group": "F", "length_ang": 2.146, "bond_order": 0.57, "charge": -0.67, "hydrogen_bonds_accepted": 0, "angle_from_the_leaving_atom": 169}, {"atoms": "Y6–F9", "group": "F", "length_ang": 2.136, "bond_order": 0.58, "charge": -0.66, "hydrogen_bonds_accepted": 0, "angle_from_the_leaving_atom": 92}, {"atoms": "Y6–O11", "group": "OH₂", "length_ang": 2.443, "bond_order": 0.28, "charge": -0.77, "hydrogen_bonds_accepted": 0, "angle_from_the_leaving_atom": 86}, {"atoms": "Y6–O13", "group": "OH", "length_ang": 2.228, "bond_order": 0.55, "charge": -0.89, "hydrogen_bonds_accepted": 1, "angle_from_the_leaving_atom": 87}]}, {"point": "saddle 1", "what": "Between the two ends of its descents, Y6–F10 forms.", "unstable_mode_per_cm": "99i", "that_mode_mostly_changes": ["Y6–F10"], "free_energy_at_25_C_kJ_per_mol": {"ωB97M-V": -44.8, "PBE0-D3(BJ)": -25.1, "r²SCAN-D4": -48.6, "LC-ωPBE-D3(BJ)": -29.8, "ωB97M-V in C-PCM": -110.2}, "energy_without_thermal_terms_by_ωB97M-V_kJ_per_mol": -135.5, "centre": "Y6", "centre's_charge": 1.46, "centre's_neighbours": [{"atoms": "Y6–O5", "group": "OH(Y), which leaves", "length_ang": 2.29, "bond_order": 0.41, "charge": -0.86, "hydrogen_bonds_accepted": 0}, {"atoms": "Y6–O7", "group": "OH₂", "length_ang": 2.444, "bond_order": 0.28, "charge": -0.74, "hydrogen_bonds_accepted": 0, "angle_from_the_leaving_atom": 81}, {"atoms": "Y6–F8", "group": "F", "length_ang": 2.136, "bond_order": 0.57, "charge": -0.66, "hydrogen_bonds_accepted": 0, "angle_from_the_leaving_atom": 164}, {"atoms": "Y6–F9", "group": "F", "length_ang": 2.118, "bond_order": 0.6, "charge": -0.65, "hydrogen_bonds_accepted": 0, "angle_from_the_leaving_atom": 97}, {"atoms": "Y6–F10", "group": "F", "length_ang": 2.927, "bond_order": 0.11, "charge": -0.69, "hydrogen_bonds_accepted": 3, "angle_from_the_leaving_atom": 75}, {"atoms": "Y6–O11", "group": "OH₂", "length_ang": 2.435, "bond_order": 0.28, "charge": -0.77, "hydrogen_bonds_accepted": 0, "angle_from_the_leaving_atom": 91}, {"atoms": "Y6–O13", "group": "OH₂", "length_ang": 2.38, "bond_order": 0.34, "charge": -0.74, "hydrogen_bonds_accepted": 0, "angle_from_the_leaving_atom": 85}]}, {"point": "intermediate 1", "what": "an intermediate with the bond whole, and a new group other than water on the metal", "molecules": "Y₂H₁₀O₇F₃⁻ + H₂O", "free_energy_at_25_C_kJ_per_mol": {"ωB97M-V": -84.5, "PBE0-D3(BJ)": -67.1, "r²SCAN-D4": -87.0, "LC-ωPBE-D3(BJ)": -70.9, "ωB97M-V in C-PCM": -154.7}, "energy_without_thermal_terms_by_ωB97M-V_kJ_per_mol": -172.6, "centre": "Y6", "centre's_charge": 1.45, "centre's_neighbours": [{"atoms": "Y6–O5", "group": "OH(Y), which leaves", "length_ang": 2.314, "bond_order": 0.4, "charge": -0.86, "hydrogen_bonds_accepted": 0}, {"atoms": "Y6–F8", "group": "F", "length_ang": 2.164, "bond_order": 0.51, "charge": -0.64, "hydrogen_bonds_accepted": 1, "angle_from_the_leaving_atom": 90}, {"atoms": "Y6–F9", "group": "F", "length_ang": 2.147, "bond_order": 0.56, "charge": -0.67, "hydrogen_bonds_accepted": 0, "angle_from_the_leaving_atom": 167}, {"atoms": "Y6–F10", "group": "F", "length_ang": 2.133, "bond_order": 0.58, "charge": -0.66, "hydrogen_bonds_accepted": 0, "angle_from_the_leaving_atom": 91}, {"atoms": "Y6–O11", "group": "OH₂", "length_ang": 2.442, "bond_order": 0.28, "charge": -0.75, "hydrogen_bonds_accepted": 0, "angle_from_the_leaving_atom": 93}, {"atoms": "Y6–O13", "group": "OH₂", "length_ang": 2.401, "bond_order": 0.3, "charge": -0.76, "hydrogen_bonds_accepted": 0, "angle_from_the_leaving_atom": 78}]}, {"point": "saddle 2", "what": "Between the two ends of its descents, H20 moves from O4 to O12 and H24 moves from O12 to O5.", "unstable_mode_per_cm": "1081i", "that_mode_mostly_changes": ["O12–H24", "O5–H24", "O4–H20", "O12–H20"], "free_energy_at_25_C_kJ_per_mol": {"ωB97M-V": -39.1, "PBE0-D3(BJ)": -33.2, "r²SCAN-D4": -56.7, "LC-ωPBE-D3(BJ)": -33.0, "ωB97M-V in C-PCM": -101.3}, "energy_without_thermal_terms_by_ωB97M-V_kJ_per_mol": -108.2, "centre": "Y6", "centre's_charge": 1.48, "centre's_neighbours": [{"atoms": "Y6–O5", "group": "OH₂(Y), which leaves", "length_ang": 2.44, "bond_order": 0.27, "charge": -0.76, "hydrogen_bonds_accepted": 0}, {"atoms": "Y6–F8", "group": "F", "length_ang": 2.158, "bond_order": 0.52, "charge": -0.65, "hydrogen_bonds_accepted": 1, "angle_from_the_leaving_atom": 85}, {"atoms": "Y6–F9", "group": "F", "length_ang": 2.126, "bond_order": 0.6, "charge": -0.65, "hydrogen_bonds_accepted": 0, "angle_from_the_leaving_atom": 171}, {"atoms": "Y6–F10", "group": "F", "length_ang": 2.128, "bond_order": 0.58, "charge": -0.66, "hydrogen_bonds_accepted": 0, "angle_from_the_leaving_atom": 88}, {"atoms": "Y6–O11", "group": "OH₂", "length_ang": 2.418, "bond_order": 0.29, "charge": -0.75, "hydrogen_bonds_accepted": 0, "angle_from_the_leaving_atom": 93}, {"atoms": "Y6–O13", "group": "OH₂", "length_ang": 2.379, "bond_order": 0.32, "charge": -0.76, "hydrogen_bonds_accepted": 0, "angle_from_the_leaving_atom": 78}], "other_changing_bonds": [{"atoms": "O4–H20", "length_ang": 1.304, "bond_order": 0.34}, {"atoms": "O5–H24", "length_ang": 1.2, "bond_order": 0.42}, {"atoms": "O12–H20", "length_ang": 1.138, "bond_order": 0.5}, {"atoms": "O12–H24", "length_ang": 1.226, "bond_order": 0.41}]}, {"point": "intermediate 2", "what": "an intermediate with the bond whole, and a new group other than water on the metal", "molecules": "Y₂H₁₀O₇F₃⁻ + H₂O", "free_energy_at_25_C_kJ_per_mol": {"ωB97M-V": -46.5, "PBE0-D3(BJ)": -32.5, "r²SCAN-D4": -52.2, "LC-ωPBE-D3(BJ)": -34.5, "ωB97M-V in C-PCM": -108.6}, "energy_without_thermal_terms_by_ωB97M-V_kJ_per_mol": -134.1, "centre": "Y6", "centre's_charge": 1.5, "centre's_neighbours": [{"atoms": "Y6–O5", "group": "OH₂(Y), which leaves", "length_ang": 2.549, "bond_order": 0.21, "charge": -0.68, "hydrogen_bonds_accepted": 0}, {"atoms": "Y6–F8", "group": "F", "length_ang": 2.111, "bond_order": 0.62, "charge": -0.65, "hydrogen_bonds_accepted": 0, "angle_from_the_leaving_atom": 170}, {"atoms": "Y6–F9", "group": "F", "length_ang": 2.159, "bond_order": 0.52, "charge": -0.64, "hydrogen_bonds_accepted": 1, "angle_from_the_leaving_atom": 86}, {"atoms": "Y6–F10", "group": "F", "length_ang": 2.122, "bond_order": 0.59, "charge": -0.66, "hydrogen_bonds_accepted": 0, "angle_from_the_leaving_atom": 87}, {"atoms": "Y6–O11", "group": "OH₂", "length_ang": 2.367, "bond_order": 0.33, "charge": -0.77, "hydrogen_bonds_accepted": 0, "angle_from_the_leaving_atom": 79}, {"atoms": "Y6–O13", "group": "OH₂", "length_ang": 2.394, "bond_order": 0.3, "charge": -0.75, "hydrogen_bonds_accepted": 0, "angle_from_the_leaving_atom": 81}]}, {"point": "saddle 3", "what": "Between the two ends of its descents, Y6–O5 breaks.", "unstable_mode_per_cm": "73i", "that_mode_mostly_changes": ["O5–Y6"], "free_energy_at_25_C_kJ_per_mol": {"ωB97M-V": -50.2, "PBE0-D3(BJ)": -29.7, "r²SCAN-D4": -50.5, "LC-ωPBE-D3(BJ)": -36.7, "ωB97M-V in C-PCM": -124.7}, "energy_without_thermal_terms_by_ωB97M-V_kJ_per_mol": -116.1, "note": "By ωB97M-V, with the thermal terms, it lies under a neighbouring minimum, and so is no barrier from that side.", "centre": "Y6", "centre's_charge": 1.5, "centre's_neighbours": [{"atoms": "Y6–O5", "group": "OH₂(Y), which leaves", "length_ang": 2.941, "bond_order": 0.1, "charge": -0.69, "hydrogen_bonds_accepted": 0}, {"atoms": "Y6–O7", "group": "OH", "length_ang": 2.225, "bond_order": 0.52, "charge": -0.92, "hydrogen_bonds_accepted": 1, "angle_from_the_leaving_atom": 80}, {"atoms": "Y6–F8", "group": "F", "length_ang": 2.11, "bond_order": 0.61, "charge": -0.65, "hydrogen_bonds_accepted": 0, "angle_from_the_leaving_atom": 167}, {"atoms": "Y6–F9", "group": "F", "length_ang": 2.131, "bond_order": 0.58, "charge": -0.67, "hydrogen_bonds_accepted": 0, "angle_from_the_leaving_atom": 89}, {"atoms": "Y6–F10", "group": "F", "length_ang": 2.187, "bond_order": 0.46, "charge": -0.66, "hydrogen_bonds_accepted": 1, "angle_from_the_leaving_atom": 58}, {"atoms": "Y6–O13", "group": "OH₂", "length_ang": 2.4, "bond_order": 0.3, "charge": -0.77, "hydrogen_bonds_accepted": 0, "angle_from_the_leaving_atom": 83}], "other_imaginary_modes_counted_as_real_per_cm": ["42i"]}, {"point": "the products' complex", "molecules": "YH₆O₃F₃ + YH₄O₄⁻ + H₂O", "free_energy_at_25_C_kJ_per_mol": {"ωB97M-V": -53.6, "PBE0-D3(BJ)": -44.3, "r²SCAN-D4": -60.0, "LC-ωPBE-D3(BJ)": -43.7, "ωB97M-V in C-PCM": -119.4}, "energy_without_thermal_terms_by_ωB97M-V_kJ_per_mol": -133.9, "centre": "Y6", "centre's_charge": 1.47, "centre's_neighbours": [{"atoms": "Y6–O5", "group": "OH(Y), which leaves", "length_ang": 4.187, "bond_order": 0, "charge": -0.88, "hydrogen_bonds_accepted": 2}, {"atoms": "Y6–O7", "group": "OH₂", "length_ang": 2.415, "bond_order": 0.3, "charge": -0.76, "hydrogen_bonds_accepted": 0}, {"atoms": "Y6–F8", "group": "F", "length_ang": 2.13, "bond_order": 0.58, "charge": -0.66, "hydrogen_bonds_accepted": 0}, {"atoms": "Y6–F9", "group": "F", "length_ang": 2.127, "bond_order": 0.59, "charge": -0.66, "hydrogen_bonds_accepted": 0}, {"atoms": "Y6–F10", "group": "F", "length_ang": 2.158, "bond_order": 0.52, "charge": -0.65, "hydrogen_bonds_accepted": 1}, {"atoms": "Y6–O11", "group": "OH₂", "length_ang": 2.417, "bond_order": 0.29, "charge": -0.74, "hydrogen_bonds_accepted": 0}, {"atoms": "Y6–O13", "group": "OH₂", "length_ang": 2.372, "bond_order": 0.33, "charge": -0.75, "hydrogen_bonds_accepted": 0}], "imaginary_modes_counted_as_real_per_cm": ["5i"]}], "barrier": {"at_25_C_kJ_per_mol": {"ωB97M-V": 45.4, "PBE0-D3(BJ)": 37.4, "r²SCAN-D4": 36.5, "LC-ωPBE-D3(BJ)": 37.9, "ωB97M-V in C-PCM": 53.5}, "range_over_the_methods_kJ_per_mol": 17.0, "that_range_as_percent_of_ωB97M-V's_barrier": 37, "by_ωB97M-V_it_runs": "from intermediate 1 to saddle 2", "its_parts_by_ωB97M-V_kJ_per_mol": {"energy_in_a_vacuum": 54.2, "the_continuum": 10.2, "zero_point_energy": -20.5, "thermal_enthalpy": -2.4, "minus_T_times_entropy": 3.9}, "the_same_rise_by_the_structures'_B3LYP-D4_kJ_per_mol": 36.6}, "rates": [{"celsius": 25, "barrier_by_ωB97M-V_kJ_per_mol": 45.4, "log10_of_the_rate_per_second_with_1_mol_per_L_of_etchant": {"ωB97M-V": 4.8, "PBE0-D3(BJ)": 6.2, "r²SCAN-D4": 6.4, "LC-ωPBE-D3(BJ)": 6.2, "ωB97M-V in C-PCM": 3.4}}, {"celsius": 80, "barrier_by_ωB97M-V_kJ_per_mol": 46.3, "log10_of_the_rate_per_second_with_1_mol_per_L_of_etchant": {"ωB97M-V": 6.0, "PBE0-D3(BJ)": 7.6, "r²SCAN-D4": 7.7, "LC-ωPBE-D3(BJ)": 7.1, "ωB97M-V in C-PCM": 4.8}}], "another_path": {"mechanism": "binding first: the metal takes a new group, beside its waters or in place of one, and the bond breaks afterwards", "points": ["the reactants' complex", "saddle 1", "intermediate 1", {"point": "saddle 4", "what": "Between the two ends of its descents, Y6–O5 breaks.", "unstable_mode_per_cm": "110i", "that_mode_mostly_changes": ["O5–Y6"], "free_energy_at_25_C_kJ_per_mol": {"ωB97M-V": -35.3, "PBE0-D3(BJ)": -28.1, "r²SCAN-D4": -44.5, "LC-ωPBE-D3(BJ)": -25.3, "ωB97M-V in C-PCM": -92.9}, "energy_without_thermal_terms_by_ωB97M-V_kJ_per_mol": -123.2, "centre": "Y6", "centre's_charge": 1.57, "centre's_neighbours": [{"atoms": "Y6–O5", "group": "OH(Y), which leaves", "length_ang": 3.265, "bond_order": 0.07, "charge": -0.89, "hydrogen_bonds_accepted": 1}, {"atoms": "Y6–F8", "group": "F", "length_ang": 2.095, "bond_order": 0.64, "charge": -0.64, "hydrogen_bonds_accepted": 0, "angle_from_the_leaving_atom": 166}, {"atoms": "Y6–F9", "group": "F", "length_ang": 2.121, "bond_order": 0.59, "charge": -0.66, "hydrogen_bonds_accepted": 0, "angle_from_the_leaving_atom": 81}, {"atoms": "Y6–F10", "group": "F", "length_ang": 2.145, "bond_order": 0.52, "charge": -0.62, "hydrogen_bonds_accepted": 1, "angle_from_the_leaving_atom": 83}, {"atoms": "Y6–O11", "group": "OH₂", "length_ang": 2.373, "bond_order": 0.32, "charge": -0.77, "hydrogen_bonds_accepted": 0, "angle_from_the_leaving_atom": 84}, {"atoms": "Y6–O13", "group": "OH₂", "length_ang": 2.364, "bond_order": 0.32, "charge": -0.79, "hydrogen_bonds_accepted": 0, "angle_from_the_leaving_atom": 51}]}, "the products' complex"], "barrier_at_25_C_kJ_per_mol": {"ωB97M-V": 49.3, "PBE0-D3(BJ)": 39.0, "r²SCAN-D4": 42.6, "LC-ωPBE-D3(BJ)": 45.6, "ωB97M-V in C-PCM": 61.8}}, "net_reaction": {"about": "That bond's reaction with the neutral reagent, between separate molecules in the continuum with no explicit water, each at 1 mol/L but for water, which is pure. The form of [OH][Y]([OH])(<-[OH2])[O][Y](<-[OH2])([F])[F] that is used has OH(Y) and OH(Y)(Y) in place of the named form's O(Y)(Y) and OH₂(Y), since none was found that is clearly lower by ωB97M-V. Against eight measured equilibria, ωB97M-V's net reactions are 28 kJ/mol (109%) too favourable for the four in which HF replaces a borate's OH, and 6 (47%) off on average for the rest. Against the NBS tables (Wagman et al., J. Phys. Chem. Ref. Data 11, Suppl. 2, 1982), ωB97M-V in SMD hydrates a lone HF 14 kJ/mol (43%) too weakly, and a water 4 kJ/mol (16%) too strongly, which by itself makes the side with HF too high.", "smiles": "F + [OH][Y]([OH])(<-[OH2])[O][Y](<-[OH2])([F])[F] >> [OH2]->[Y]([F])([F])[F] + [OH][Y]([OH])([OH])<-[OH2]", "free_energy_at_25_C_kJ_per_mol": {"ωB97M-V": -35.1, "PBE0-D3(BJ)": -28.3, "r²SCAN-D4": -32.6, "LC-ωPBE-D3(BJ)": -34.5, "CCSD(T)": -33.4, "ωB97M-V in C-PCM": -21.1}, "energy_without_thermal_terms_by_ωB97M-V_kJ_per_mol": -12.7}, "starts_in_the_search": 10003, "series": ["MF₂(H₂O)–OM(OH)₂(H₂O), in which what changes is the element M", "YF₂(H₂O)–OY(OH)₂(H₂O) with each etchant"], "structures_ang": {"the separate cluster": ["O -1.307 -0.184 2.841", "Y 0.202 -0.568 1.391", "O 1.516 -2.129 1.977", "O 1.244 1.373 0.673", "O -0.793 -1.107 -0.535", "Y -0.757 0.159 -2.373", "O 0.264 1.927 -1.601", "F -2.675 0.580 -3.107", "F 0.430 -0.724 -3.862", "H -1.448 -0.585 3.709", "H 1.535 -2.689 2.763", "H -1.217 -1.977 -0.599", "H 2.211 1.433 0.646", "H 0.887 1.665 -0.259", "H -0.092 2.825 -1.662"], "the reactants' complex": ["O 1.940 1.149 -0.905", "Y -0.166 1.727 -0.757", "O 0.444 2.608 1.357", "O -1.060 3.479 -1.612", "O -1.348 0.287 0.476", "Y -0.190 -1.259 1.765", "O -1.316 -2.779 0.218", "F 0.920 -2.890 2.610", "F -1.811 -1.449 3.143", "F -0.207 -2.161 -1.999", "O 1.414 -1.326 -0.076", "O -0.767 0.248 -2.512", "O 0.899 0.474 2.646", "H 2.445 1.168 -1.729", "H -0.231 3.118 1.830", "H -2.175 -0.041 0.097", "H -0.678 4.188 -2.145", "H -0.947 -2.618 -0.704", "H -1.229 -3.730 0.383", "H 0.922 -1.686 -0.858", "H 1.723 -0.419 -0.378", "H -0.551 -0.732 -2.356", "H -0.494 0.453 -3.419", "H 1.806 0.414 2.975", "H 0.656 1.777 1.950"], "saddle 1": ["O 1.918 1.439 -1.097", "Y -0.263 1.754 -0.865", "O 0.061 2.547 1.207", "O -1.284 3.336 -1.911", "O -1.420 0.117 0.162", "Y -0.216 -1.437 1.337", "O -1.744 -2.955 0.181", "F 0.920 -3.156 1.902", "F -1.502 -1.548 3.017", "F 0.035 -2.248 -1.465", "O 1.766 -0.946 0.009", "O -0.363 0.032 -2.574", "O 0.712 0.429 2.486", "H 2.513 2.034 -0.618", "H 0.679 3.279 1.346", "H -2.259 0.368 0.573", "H -0.956 4.156 -2.302", "H -1.192 -2.891 -0.649", "H -1.716 -3.884 0.457", "H 1.443 -1.479 -0.752", "H 1.914 -0.022 -0.374", "H -0.222 -0.887 -2.187", "H 0.261 0.109 -3.312", "H 0.439 0.527 3.410", "H 0.476 1.325 2.017"], "intermediate 1": ["O -3.055 -0.681 -2.224", "Y -1.366 -0.372 -0.913", "O -0.608 -2.448 -0.692", "O -1.643 2.050 -1.307", "O 0.744 0.270 -1.303", "Y 2.378 0.032 0.318", "O -1.652 0.074 1.240", "F 1.996 2.056 0.980", "F 3.801 -0.667 1.767", "F 3.906 0.436 -1.115", "O 0.750 -0.511 2.055", "O -0.628 2.620 1.135", "O 1.917 -2.249 -0.275", "H -3.263 -0.304 -3.088", "H -0.858 -3.179 -1.273", "H -1.269 2.452 -0.476", "H -2.558 2.365 -1.365", "H -2.397 -0.160 1.810", "H 0.912 -2.398 -0.449", "H 0.345 2.453 1.093", "H 0.776 -1.436 2.340", "H 0.829 1.110 -1.777", "H -0.218 -0.321 1.820", "H -1.023 1.733 1.334", "H 2.186 -2.926 0.364"], "saddle 2": ["O -3.466 -1.386 -1.120", "Y -1.632 -0.525 -0.374", "O -0.758 -2.334 0.630", "O -1.765 1.356 -1.712", "O 0.641 -0.432 -1.134", "Y 2.255 0.357 0.518", "O -1.908 0.589 1.504", "F 2.137 2.235 -0.539", "F 3.546 0.801 2.148", "F 3.796 -0.528 -0.653", "O 0.539 1.273 1.953", "O 0.497 1.490 -2.576", "O 1.573 -1.729 1.436", "H -3.754 -2.304 -1.030", "H -1.279 -2.854 1.257", "H -2.455 1.444 -2.384", "H 1.028 2.074 -1.991", "H -2.494 1.359 1.520", "H 0.612 -2.018 1.160", "H -0.588 1.553 -2.238", "H 0.712 1.182 2.902", "H 0.938 -1.258 -1.545", "H -0.448 1.037 1.821", "H 0.647 0.447 -1.951", "H 1.627 -1.829 2.398"], "intermediate 2": ["O -0.797 2.519 -2.284", "Y 0.266 0.676 -1.840", "O 1.438 0.525 -3.602", "O 1.929 0.816 -0.327", "O -0.954 0.763 0.398", "Y -0.712 -1.114 2.106", "O -0.939 -1.184 -1.962", "F -0.386 -2.859 3.249", "F 0.327 0.321 3.339", "F -2.682 -0.656 2.748", "O -1.502 -2.311 0.224", "O 0.833 2.319 1.606", "O 1.389 -1.340 0.982", "H -1.452 2.898 -1.683", "H 1.979 0.472 -4.394", "H -1.879 1.038 0.289", "H 2.844 0.899 -0.631", "H -0.819 -1.803 -2.695", "H 1.685 -0.508 0.466", "H 0.769 1.686 2.358", "H -1.297 -1.881 -0.705", "H -0.480 1.524 0.842", "H -2.436 -2.567 0.213", "H 1.400 1.846 0.936", "H 1.478 -2.082 0.366"], "saddle 3": ["O 0.089 0.006 -3.677", "Y -0.648 0.053 -1.636", "O -0.123 -1.998 -0.956", "O -2.778 -0.096 -2.061", "O -1.142 0.391 0.746", "Y 0.745 -0.533 2.803", "O 2.092 0.726 1.557", "F 1.837 -1.596 4.261", "F 0.141 1.097 4.035", "F -1.295 -1.310 2.665", "O 1.467 0.911 -0.901", "O -1.030 2.483 -1.481", "O 1.269 -2.202 1.159", "H -0.418 -0.016 -4.498", "H 0.110 -2.679 -1.601", "H 0.711 -2.154 0.284", "H 2.240 0.638 -1.416", "H 2.328 1.603 1.890", "H -1.529 1.239 1.014", "H -0.253 3.062 -1.545", "H 1.742 0.844 0.097", "H -1.515 -0.292 1.359", "H -3.545 0.065 -1.498", "H -1.694 2.873 -2.071", "H 1.200 -3.116 1.470"], "the products' complex": ["O 2.416 0.330 0.961", "Y 0.652 -0.188 2.146", "O -0.462 1.669 1.886", "O 1.088 -0.765 4.125", "O -0.431 -1.759 1.014", "Y -0.229 0.645 -2.409", "O -1.524 1.246 -0.461", "F 0.946 0.059 -4.086", "F -0.695 2.555 -3.219", "F -1.962 -0.574 -2.818", "O 0.580 -1.380 -1.365", "O -2.782 -1.268 -0.299", "O 1.625 1.483 -1.189", "H 3.218 -0.199 0.854", "H -1.055 2.096 2.518", "H -0.383 -2.682 1.301", "H 1.311 -0.988 5.033", "H -1.120 1.478 0.438", "H -2.138 0.503 -0.272", "H 0.198 -1.588 -0.448", "H 1.542 -1.417 -1.256", "H -2.529 -1.198 -1.246", "H -1.947 -1.519 0.176", "H 1.975 1.024 -0.339", "H 1.704 2.437 -1.043"], "saddle 4": ["O 1.266 2.233 0.147", "Y -0.605 1.468 -0.796", "O -1.631 3.291 -1.327", "O 0.590 0.265 -2.241", "O -1.308 0.605 1.130", "Y -0.339 -2.484 0.704", "O -2.363 0.045 -1.758", "F 0.592 -4.356 0.843", "F -2.022 -2.831 1.947", "F -1.539 -2.333 -1.067", "O 1.421 -1.505 -0.550", "O 2.561 0.266 1.215", "O 0.342 -0.909 2.330", "H 1.234 3.013 0.718", "H -1.543 3.833 -2.122", "H 1.226 -0.527 2.119", "H 1.353 0.676 -2.670", "H -2.129 -0.895 -1.530", "H -3.252 0.189 -1.399", "H 3.465 0.509 1.457", "H 1.998 -0.962 0.038", "H -2.231 0.360 1.276", "H 1.122 -0.848 -1.276", "H 2.115 1.099 0.822", "H -0.323 -0.200 1.992"]}, "run_times": ["search by a learned potential (OrbMol-v2) plus a model of solvation (25 atoms): 781 s on 32 vCPUs (AMD EPYC).", "convergence of saddles, with the descents to their ends, by B3LYP-D4 in C-PCM water, in PySCF, 7 runs (25 atoms): 493 to 994 s each on 16 vCPUs (AMD EPYC, Intel Xeon).", "relaxation of the lowest candidates by B3LYP-D4 in C-PCM water, in PySCF, 5 runs (25 atoms): 336 to 723 s each on 16 vCPUs (AMD EPYC).", "search by a learned potential (OrbMol-v2) plus a model of solvation, 7 runs (10 to 25 atoms): 51 to 1,296 s each on 16 vCPUs (AMD EPYC, Intel Xeon).", "vibrations by B3LYP-D4 in C-PCM water, in PySCF, 8 runs (25 atoms): 567 to 1,020 s each on 32 vCPUs (AMD EPYC, Intel Xeon).", "def2-TZVPD single points in PySCF, in four functionals in SMD water, and in ωB97M-V also in C-PCM and a vacuum, 12 runs (25 atoms): 654 to 934 s each on 8 vCPUs (AMD EPYC, Intel Xeon).", "relaxation of the lowest candidates by B3LYP-D4 in C-PCM water, in PySCF (15 atoms): 813 s on 8 vCPUs (AMD EPYC).", "vibrations by B3LYP-D4 in C-PCM water, in PySCF (15 atoms): 398 s on 16 vCPUs (AMD EPYC).", "relaxation of the lowest candidates by B3LYP-D4 in C-PCM water, in PySCF, 4 runs (2 to 10 atoms): 12 to 149 s each on 4 vCPUs (AMD EPYC, Intel Xeon).", "vibrations by B3LYP-D4 in C-PCM water, in PySCF, 4 runs (2 to 10 atoms): 7 to 194 s each on 4 vCPUs (AMD EPYC, Intel Xeon).", "search by a learned potential (OrbMol-v2) plus a model of solvation, 3 runs (2 to 10 atoms): 11 to 288 s each on 4 vCPUs (AMD EPYC).", "def2-TZVPD single points in PySCF, in four functionals in SMD water, and in ωB97M-V also in C-PCM and a vacuum, 5 runs (2 to 15 atoms): 11 to 780 s each on 4 vCPUs (AMD EPYC, Intel Xeon)."]}